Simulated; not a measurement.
{"formula": "CuGaAl2", "space_group": "Cmcm", "property": "optical response and colour of a metal", "method": {"name": "r²SCAN", "program": "dft", "known_error": "In our tests on 21 metals, its reflectance near 633 nm missed the measured one by 4 percentage points in the median, but by 19 to 28 in copper, TiN and AuAl₂, and in an earlier test by 38 in VN."}, "notes": ["The spectrum is that of independent particles, without local fields or spin–orbit coupling. The free electrons' damping isn't calculated, but taken as 0.1 eV. The transitions between bands are smeared by 0.1 eV, and their lifetimes, which would smooth peaks and dips, are left out.", "A reflectance is a flat surface's at normal incidence, and the colour is that of its mirror reflection in daylight. They and ε are means over polarisations. The film is free-standing and has that mean ε, and the sunlight is AM1.5G. The sphere is far smaller than the wavelength, and a value for a range is a mean over photon energy.", "r²SCAN puts the filled d bands of Cu too high, so any transitions from them begin too low, in a true metal by some tenths of an eV.", "The lowest plasmon is taken as the first energy at which ε₁ rises through zero with an ε₂ under 2, or under 5 if that zero is sharp. The strongest peak of energy loss can lie far higher. Over 8 eV ε₁ often grazes zero, so the plasmon can be many eV wide, and another zero could have counted. Its energy hasn't been tested against measurement."], "values": {"unscreened_plasma_energy_of_free_electrons_eV": 8.36, "least_unscreened_plasma_energy_over_polarisations_eV": 7.18, "polarisation_of_plasmon_and_onset": "along b", "lowest_plasmon_eV": 14.93, "interband_onset_eV": null, "reflectance_percent": {"450 nm": 80, "550 nm": 80, "633 nm": 80, "650 nm": 79}, "permittivity_at_633_nm": {"ε1": -33, "ε2": 35}, "interband_ε2": {"0.5 eV": 65, "0.75 eV": 67, "1 eV": 67, "1.25 eV": 50, "1.5 eV": 48, "2 eV": 32, "3 eV": 12, "5 eV": 3.9}, "plasmonic_quality_−ε1/ε2_at_633_nm": 0.95, "colour_CIELAB": {"L*": 92, "a*": 0, "b*": 0, "C*": 0}, "sunlight_absorbed_by_an_opaque_piece_percent": 19, "daylight_through_a_10_nm_film_percent": 10, "width_of_hyperbolic_range_eV": 0.0, "absorption_of_a_small_sphere_in_water_um2_per_um3": {"400 to 700 nm": 5.9, "700 to 1350 nm": 1.9}, "mean_interband_ε2_from_800_to_2500_nm": 60}, "structure": {"cell": {"a": 3.797, "b": 8.852, "c": 7.416}, "sites": [["Cu", "4c", 0, 0.231, 0.25], ["Ga", "4c", 0, 0.9435, 0.25], ["Al", "8f", 0, 0.3563, 0.5529]], "relaxed_in": "r²SCAN", "starting_structure": "a calculated one from the Alexandria database"}, "ground_state": {"method": "r²SCAN", "program": "dft", "energy_above_hull_meV_per_atom": 133, "magnetic_order": "none"}, "notes_on_the_results": {"notes": ["The free electrons' plasma energy is 8.36 eV (8.9 along a, 8.9 along b and 7.2 along c). The plasmon is given for light polarised along b, where the crystal conducts best. With the transitions between bands, the lowest plasmon lies at 14.93 eV, where that polarisation's ε₁ rises through zero and ε₂, with the free electrons' part, is 0.31.", "Up to 8 eV, the mean ε₂ of the transitions between bands has a local peak of 80 at 0.9 eV. For light polarised along b, the ε₂ of the transitions between bands is already over 1 at 0.3 eV, the lowest energy that is looked at, so no onset is given. A clear window, in which it stays under 1 just above the plasmon, is looked for only where the plasmon lies under 5 eV.", "At 633 nm, depending on the polarisation, it reflects 78% along a, 85% along b and 76% along c, a contrast of 9 points.", "The absorption of a small sphere of it in water has no strong, clear peak between 0.5 and 5 eV, but rises to 77 μm² per μm³ by 5 eV. The sphere's plasmon needs ε₁ near −3.5 and a small ε₂."]}, "run_times": {"this_property": ["r²SCAN single point with independent-particle optics (8 atoms, 480 k-points, 240-point k-mesh for the optics, 79 bands, k·p interpolation between the k-points): 1.9 min on 4 vCPUs (Intel Xeon)."]}}